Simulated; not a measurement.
{"formula": "Tl2IrF6", "space_group": "P-3m1", "property": "a calculation that gave no result", "of": {"calculation": "magnetocrystalline anisotropy", "settings": {"functional": "r2SCAN", "self-consistent": false}}, "method": {"name": "magnetocrystalline anisotropy, for the crystal as relaxed in r²SCAN", "program": "dft"}, "notes": ["The remaining notes are on the crystal's structure and ground state.", "With spin–orbit coupling a gap in r²SCAN is usually too narrow, so it needn't be nearer the real one than the gap without.", "The magnetic orders were compared without spin–orbit coupling, which is strong on Ir, and can change which is lowest.", "r²SCAN can choose the wrong magnetic order, or give one to a crystal that really has none."], "caution": "The crystal's structure or ground state is in some doubt; see the notes after the results.", "structure": {"cell": {"a": 5.969, "c": 4.771}, "sites": [["Tl", "2d", "1/3", "2/3", 0.2916], ["Ir", "1a", 0, 0, 0], ["F", "6i", 0.1577, 0.8423, 0.7758]], "relaxed_in": "r²SCAN", "starting_structure": "a calculated one, made by putting other elements into a structure from the Materials Project or the Crystallography Open Database and relaxing it with the learned potential PET-OMat"}, "ground_state": {"method": "r²SCAN", "program": "dft", "energy_above_hull_meV_per_atom": 0, "magnetic_order": "antiferromagnetic"}, "notes_on_the_results": {"notes": ["The anisotropy is not settled, since second variation couldn't be solved, and self-consistent runs alone aren't made for an order of so low a symmetry. The finest k-mesh has 75 points, with a smearing of 0.05 eV.", "The remaining notes are on the crystal's structure and ground state.", "Without a U, the gap in r²SCAN of a compound with moments on an open d shell can be several times too narrow.", "Spin–orbit coupling takes the ground state's largest spin moment from 0.52 to 0.28 μB."]}, "run_times": {"this_calculation": ["r²SCAN single point with force-theorem magnetic anisotropy, stopped by an error (18 atoms, 75 k-points, spin-polarised): 60 s on 16 vCPUs (Intel Xeon).", "r²SCAN single point (18 atoms, 75 k-points, spin-polarised): 35 s on 16 vCPUs (Intel Xeon).", "pymatgen, Ewald sums of magnetic dipoles: 1 s on 4 vCPUs (AMD EPYC).", "Together these used 25 vCPU-minutes."]}}